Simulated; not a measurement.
{"formula": "Ca2LuNbO6", "space_group": "P2_1/c", "property": "Seebeck coefficient against doping and temperature", "of": {"carriers": "electrons"}, "method": {"name": "Boltzmann equation at a constant relaxation time, on r²SCAN's bands with spin–orbit coupling", "program": "The DFT code and BoltzTraP2 26.3.1", "known_error": "In our only tests with gaps over 1 eV in r²SCAN, on three oxides and TiCoSb, whose gaps reach 2.2 eV, it fell short of all 14 measured coefficients, typically by a third."}, "notes": ["BoltzTraP2 interpolated the bands from 167 k-points that symmetry leaves distinct, and misses further points near the edges by about 1 meV.", "Each mass is that of one parabolic band with as many electrons and the same conductivity or Seebeck coefficient.", "The values without an axis are for grains of all orientations side by side. In so low a symmetry the axes are the conductivity's principal ones, which are found anew at each doping and temperature.", "While one sign of carrier conducts, the coefficient depends on how the relaxation time changes with energy, and not on its length. The second set of values has scattering in proportion to the density of states, which in doped crystals missed measurements by more, nearly always falling short, and sometimes had the wrong sign.", "Doping only moves the Fermi level in the static crystal's bands, which is crude at 10²¹ per cm³. Phonon drag and polarons are left out, and whether the crystal can be so doped or so heated isn't calculated.", "The remaining notes are on the crystal's structure and ground state.", "In a wide-gap oxide of Ti, V, Nb, Ta, Mo or W, the gap in r²SCAN is typically 0 to 15% below the measured edge of absorption, by our tests."], "caution": "Some of these results are doubtful; see the notes after them.", "values": {"net_doping_per_cm3": [1e+18, 1e+19, 1e+20, 1e+21], "seebeck_coefficient_microvolt_per_K": {"300 K": [-542, -348, -194, -110], "600 K": [-717, -520, -330, -165], "900 K": [-780, -582, -386, -198]}, "seebeck_coefficient_with_scattering_by_density_of_states_microvolt_per_K": {"300 K": [-444, -250, -79, -40], "600 K": [-575, -378, -191, -76], "900 K": [-662, -464, -271, -115]}, "seebeck_coefficient_by_axis_microvolt_per_K": {"best conducting": {"300 K": [-535, -341, -187, -109], "600 K": [-716, -518, -330, -170], "900 K": [-784, -586, -390, -204]}, "second": {"300 K": [-542, -350, -206, -113], "600 K": [-724, -526, -335, -162], "900 K": [-778, -580, -383, -192]}, "third": {"300 K": [-551, -357, -192, -107], "600 K": [-710, -513, -324, -163], "900 K": [-777, -579, -383, -197]}}, "conductivity_over_relaxation_time_1e18_per_ohm_m_s": {"300 K": [0.022, 0.22, 2.0, 18], "600 K": [0.018, 0.18, 1.8, 16], "900 K": [0.015, 0.15, 1.5, 14]}, "conductivity_over_relaxation_time_by_axis_1e18_per_ohm_m_s": {"best conducting": {"300 K": [0.026, 0.26, 2.3, 19], "600 K": [0.02, 0.2, 2.0, 18], "900 K": [0.017, 0.17, 1.7, 16]}, "second": {"300 K": [0.021, 0.21, 2.0, 19], "600 K": [0.018, 0.18, 1.8, 17], "900 K": [0.016, 0.16, 1.5, 14]}, "third": {"300 K": [0.02, 0.2, 1.8, 15], "600 K": [0.016, 0.16, 1.5, 13], "900 K": [0.013, 0.13, 1.3, 12]}}, "fermi_level_above_the_conduction_band_bottom_eV": {"300 K": [-0.09, -0.03, 0.05, 0.16], "600 K": [-0.27, -0.15, -0.02, 0.13], "900 K": [-0.48, -0.3, -0.12, 0.08]}, "conductivity_mass_in_electron_masses": {"300 K": [1.3, 1.3, 1.4, 1.6], "600 K": [1.6, 1.6, 1.6, 1.8], "900 K": [1.8, 1.8, 1.9, 2.0]}, "seebeck_mass_in_electron_masses": {"300 K": [1.5, 1.5, 2.0, 4.0], "600 K": [2.8, 2.8, 3.0, 3.5], "900 K": [3.1, 3.1, 3.1, 3.1]}, "highest_power_factor_over_relaxation_time_1e10_W_per_m_K2_s": {"300 K": 21, "600 K": 44, "900 K": 55}, "doping_at_that_power_factor_per_cm3": {"300 K": 9e+20, "600 K": 1e+21, "900 K": 1e+21}, "seebeck_coefficient_at_that_power_factor_microvolt_per_K": {"300 K": -114, "600 K": -165, "900 K": -198}, "gap_of_these_bands_eV": 3.6}, "structure": {"cell": {"a": 5.552, "b": 5.766, "c": 9.719, "beta": 124.76}, "sites": [["Ca", "4e", 0.2623, 0.054, 0.7477], ["Lu", "2a", 0, 0, 0], ["Nb", "2d", 0.5, 0, 0.5], ["O", "4e", 0.1546, 0.0432, 0.2634], ["O", "4e", 0.2637, 0.6876, 0.0538], ["O", "4e", 0.3785, 0.213, 0.0617]], "relaxed_in": "r²SCAN", "starting_structure": "a calculated one from the Open Quantum Materials Database"}, "ground_state": {"method": "r²SCAN", "program": "dft", "energy_above_hull_meV_per_atom": 0, "magnetic_order": "none"}, "notes_on_the_results": {"notes": ["The bands have a gap of 3.60 eV, against a gap of 3.79 eV without spin–orbit coupling.", "Within 0.3 eV of their bottom, the conduction bands have minima at Γ (one valley), at Γ (one valley, 0.11 eV higher), at the zone-boundary point k = (0.5, 0.5, −0.5) (one valley, shared by 2 bands, 0.11 eV higher) and at Γ (one valley, 0.25 eV higher). Here k is in the reciprocal axes of the conventional cell. Valleys with a barrier of under 15 meV between them count as one.", "The highest power factor is sought among the dopings of 10¹⁷ to 10²¹ per cm³ that give the coefficient the carriers' own sign, and leave the Fermi level within 0.5 eV of the gap. At 600 and 900 K it is still rising at one of those limits.", "The remaining notes are on the crystal's structure and ground state.", "Learned potentials relaxed some other structures of this formula and put them higher, and DFT didn't calculate them, so one may still be lower."]}, "run_times": {"this_property": ["r²SCAN+SOC single point with band energies, 2 runs (20 atoms, 36 k-points): 49 s (bands at 48 k-points) and 2.2 min (bands at 147 k-points) on 16 vCPUs (Intel Xeon).", "BoltzTraP2, band interpolation and Boltzmann transport (20 atoms, 26 bands, 167 irreducible k-points): 9 s on 4 vCPUs (AMD EPYC).", "BoltzTraP2, band interpolation and search for valleys (20 atoms, 26 bands, 167 irreducible k-points): 4 s on 4 vCPUs (AMD EPYC).", "Together these used 49 vCPU-minutes."]}}